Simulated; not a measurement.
{"formula": "RbRh5S8", "space_group": "C2/m", "property": "orbital make-up of the electronic states", "method": {"name": "r²SCAN, with Löwdin's projections of the states", "program": "our DFT code", "known_error": "In our tests on 61 crystals, our DFT code and VASP agreed within 0.05 eV on a centre and 1 point on a share nine times in ten, but another choice of orbitals often changes a share by 10 to 60% of itself, and typically moves a centre by 0.1 eV, or by 0.3 for an early metal's d and 0.7 for a metal's p."}, "notes": ["Our DFT code projects the states on free atoms' orbitals, made orthogonal by Löwdin's method, and our own script averages over energy, so counts and shares are approximate.", "A shell's centre is the mean energy of the middle 80% of its filled states, over all its element's atoms, and its marks are the means around their 10% and 90% points. Its count includes its share of the bonds, so a formally empty shell has one too.", "Energies are from the valence-band top, and states are counted down to −12 eV, or −17 for Rb 4p and S 3p. A shell may have gaps between its marks, so its centre is a mean and needn't be a level. Weight in a distant band can pull a mark far out, and the centre too.", "The shares of the highest filled and the lowest empty state are means over any states that are degenerate with them. Those within 0.3 eV can differ, since a flatter band nearby can outweigh that state.", "The rest of the states lies in shells that aren't named, such as most elements' outer s, or in no orbital, as between the atoms. Most metals' empty p shells aren't projected on, so their neighbours' counts and shares take in part of that weight.", "These states are calculated without spin–orbit coupling, which would split Rb 4p."], "values": {"filled_shells": {"Rb 4p": {"electrons_per_atom": 6.0, "centre_eV": -11.55, "lower_mark_eV": -12.0, "upper_mark_eV": -11.3}, "Rh 4d": {"electrons_per_atom": 7.8, "centre_eV": -2.79, "lower_mark_eV": -5.5, "upper_mark_eV": -0.8}, "S 3p": {"electrons_per_atom": 4.4, "centre_eV": -3.82, "lower_mark_eV": -6.1, "upper_mark_eV": -0.8}}, "shares_within_0.3_eV_of_the_valence_band_top_percent": {"Rh 4d": 53, "S 3p": 44, "the rest": 3}, "shares_within_0.3_eV_of_the_conduction_band_bottom_percent": {"Rh 4d": 49, "S 3p": 40, "the rest": 10}, "shares_of_the_highest_filled_state_percent": {"S 3p": 56, "Rh 4d": 42, "the rest": 2}, "shares_of_the_lowest_empty_state_percent": {"Rh 4d": 53, "S 3p": 36, "the rest": 10}}, "structure": {"cell": {"a": 18.148, "b": 3.513, "c": 8.642, "beta": 106.42}, "sites": [["Rb", "2a", 0, 0, 0], ["Rh", "2d", 0, 0.5, 0.5], ["Rh", "4i", 0.1589, 0, 0.4688], ["Rh", "4i", 0.2023, 0, 0.8281], ["S", "4i", 0.0785, 0, 0.6334], ["S", "4i", 0.2622, 0, 0.3457], ["S", "4i", 0.3242, 0, 0.017], ["S", "4i", 0.4149, 0, 0.669]], "relaxed_in": "r²SCAN", "starting_structure": "a calculated one from the Alexandria database"}, "ground_state": {"method": "r²SCAN", "program": "our DFT code", "energy_above_hull_meV_per_atom": 0, "magnetic_order": "none"}, "notes_on_the_results": {"notes": ["The highest energy at which Rb 4p holds most of the states is −11.14 eV, and the next band begins 4.00 eV above that.", "The remaining notes are on the crystal's structure and ground state.", "At its size, the gap in r²SCAN is typically 20 to 40% too narrow, by our tests, and can be under half the real one."]}, "run_times": {"this_property": ["Our DFT code, r²SCAN single point with density of states (14 atoms, 324 k-points, 1,792-point k-mesh for the density of states): 99 s on 16 vCPUs (Intel Xeon)."]}}